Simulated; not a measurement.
{"series": "The residual resistivity of Al2Y (C15) with defects, about 6 for each 100 of all the crystal's sites", "what_changes": "the defect", "about": "These values are gathered from the members' own records, and the series may have further members that aren't given here. A pair of members is compared in the methods that have both. The methods disagree on it if two put it in opposite orders, each by more than any stated margin, and it's otherwise too close to tell if one is within that margin. Signs are counted likewise. A percentage is null where the mean size is within the margin. Agreement between methods doesn't show that they're right.", "quantities": [{"quantity": "the residual resistivity, in µΩ·cm", "methods_and_checks": ["The Kubo–Greenwood formula on plane-wave DFT in VASP, with our own extrapolation from an added scattering rate η to none, in three random supercells of about 200 sites, with their atoms at rest after relaxations by a learned potential and then PBEsol. The cells' scatter leaves a value unsure by several per cent or more, in all the methods alike, so close members' order is unsure. We didn't calculate whether a crystal would hold so much disorder. We compared about 680 of our results with about 3 defects for each 100 sites, in PBEsol, with the dilute limit by another method and program, which they needn't match exactly. In hosts with ample carriers, about 530 defects with no spin gave a median of 0.99 times that limit, with four fifths between 0.78 and 1.22 times, and all between 0.3 and 2.5. Another 70 weak scatterers, whose limit is under 5 µΩ·cm, gave 0.8 to 2.3 times, and 34 that were run with spin 0.2 to 1.9. In semimetals and other hosts with few carriers, 46 gave 0.1 to 3.3 times. That leaves out the cases that we call unresolved and ten whose guests lay in another place, and no larger amount was compared. The functionals share these errors, so their spread is no bound on them. This method narrowly passed its lab check on crystals. r²SCAN (or PBEsol, for three with moments) was off by a factor of 1.32 on average, where our limit for passing is 1.35, against the measured residual resistivities of 21 crystals with 2 to 26% of vacancies or solutes. It gave 0.6 to 1.3 times the measured value, but 3.5 times for one nitride whose perfect crystal is unstable. It put in the right order all ten pairs that differ only in amount, and whose measured values differ by over 20%. None had interstitials or exchanged atoms, and none was of NiAl, TiN, Ru, Mo, Rh or Ir."], "members": [{"member": "Al on sites of Y", "note": "The perfect crystal should give zero, but gives 9.0 µΩ·cm in r²SCAN, 11 µΩ·cm in PBEsol and 11 µΩ·cm in LDA, as the fit can take low transitions between a crystal's own bands for scattering. This value may be too high by about as much.", "r²SCAN": 88.7, "PBEsol": 91.6, "LDA": 93.2}, {"member": "Y on sites of Al", "r²SCAN": 161.0, "PBEsol": 159.0, "LDA": 159.0}, {"member": "vacancies on sites of Al", "note": "The perfect crystal should give zero, but gives 11 µΩ·cm in PBEsol and 11 µΩ·cm in LDA, as the fit can take low transitions between a crystal's own bands for scattering. This value may be too high by about as much.", "r²SCAN": 108.0, "PBEsol": 106.0, "LDA": 106.0}, {"member": "vacancies on sites of Y", "note": "The perfect crystal should give zero, but gives 11 µΩ·cm in PBEsol and 11 µΩ·cm in LDA, as the fit can take low transitions between a crystal's own bands for scattering. This value may be too high by about as much.", "r²SCAN": 104.0, "PBEsol": 106.0, "LDA": 106.0}], "agreement": {"margin": 2.0, "all methods": {"on_each_member's_sign": {"agree": 4, "disagree": 0}, "on_each_pair's_order": {"agree": 5, "disagree": 0, "too_close_to_tell": 1}}, "PBEsol against r²SCAN": {"on_each_member's_sign": {"agree": 4, "disagree": 0}, "on_each_pair's_order": {"agree": 5, "disagree": 0, "too_close_to_tell": 1}, "mean_difference": 0.225, "mean_absolute_difference_as_percent_of_the_mean_size": 1.9, "mean_absolute_difference_in_changes_between_members_as_percent_of_their_mean_size": 8.5}, "LDA against r²SCAN": {"on_each_member's_sign": {"agree": 4, "disagree": 0}, "on_each_pair's_order": {"agree": 5, "disagree": 0, "too_close_to_tell": 1}, "mean_difference": 0.625, "mean_absolute_difference_as_percent_of_the_mean_size": 2.3, "mean_absolute_difference_in_changes_between_members_as_percent_of_their_mean_size": 10.6}}}]}